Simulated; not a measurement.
{"formula": "LaOF", "space_group": "R-3m", "property": "Seebeck coefficient against doping and temperature", "of": {"carriers": "electrons"}, "method": {"name": "Boltzmann equation at a constant relaxation time, on r²SCAN's bands with spin–orbit coupling", "program": "The DFT code and BoltzTraP2 26.3.1", "known_error": "In our only tests with gaps over 1 eV in r²SCAN, on three oxides and TiCoSb, whose gaps reach 2.2 eV, it fell short of all 14 measured coefficients, typically by a third."}, "notes": ["BoltzTraP2 interpolated the bands from 110 k-points that symmetry leaves distinct, and misses further points near the edges by about 1 meV.", "Each mass is that of one parabolic band with as many electrons and the same conductivity or Seebeck coefficient.", "While one sign of carrier conducts, the coefficient depends on how the relaxation time changes with energy, and not on its length. The second set of values has scattering in proportion to the density of states, which in doped crystals missed measurements by more, nearly always falling short, and sometimes had the wrong sign.", "The highest power factor is sought among the dopings of 10¹⁷ to 10²¹ per cm³ that give the coefficient the carriers' own sign, and leave the Fermi level within 0.5 eV of the gap.", "Doping only moves the Fermi level in the static crystal's bands, which is crude at 10²¹ per cm³. Phonon drag and polarons are left out, and whether the crystal can be so doped or so heated isn't calculated.", "The remaining notes are on the crystal's structure and ground state.", "The gap in r²SCAN is typically 20 to 30% too narrow, by our tests."], "caution": "Some of these results are doubtful; see the notes after them.", "structure": {"cell": {"a": 4.049, "c": 20.224}, "sites": [["La", "6c", 0, 0, 0.2419], ["O", "6c", 0, 0, 0.1228], ["F", "6c", 0, 0, 0.3706]], "relaxed_in": "r²SCAN", "starting_structure": "a calculated one from the Materials Project"}, "values": {"net_doping_per_cm3": [1e+18, 1e+19, 1e+20, 1e+21], "seebeck_coefficient_microvolt_per_K": {"300 K": [-678, -479, -281, -91], "600 K": [-735, -537, -338, -142], "900 K": [-768, -570, -371, -174]}, "seebeck_coefficient_with_scattering_by_density_of_states_microvolt_per_K": {"300 K": [-666, -467, -269, -77], "600 K": [-715, -517, -318, -118], "900 K": [-743, -545, -346, -145]}, "seebeck_coefficient_by_axis_microvolt_per_K": {"a": {"300 K": [-678, -479, -281, -91], "600 K": [-735, -536, -338, -141], "900 K": [-766, -567, -369, -170]}, "c": {"300 K": [-790, -596, -402, -236], "600 K": [-1033, -836, -636, -423], "900 K": [-1023, -824, -624, -409]}}, "conductivity_over_relaxation_time_1e18_per_ohm_m_s": {"300 K": [0.015, 0.15, 1.5, 14], "600 K": [0.013, 0.13, 1.3, 12], "900 K": [0.011, 0.11, 1.1, 9.7]}, "conductivity_over_relaxation_time_by_axis_1e18_per_ohm_m_s": {"a": {"300 K": [0.023, 0.23, 2.3, 21], "600 K": [0.02, 0.2, 1.9, 18], "900 K": [0.016, 0.16, 1.6, 14]}, "c": {"300 K": [1.9e-05, 0.00019, 0.002, 0.036], "600 K": [9.9e-05, 0.00099, 0.01, 0.16], "900 K": [0.00031, 0.0031, 0.032, 0.4]}}, "fermi_level_above_the_conduction_band_bottom_eV": {"300 K": [-0.15, -0.09, -0.03, 0.06], "600 K": [-0.35, -0.23, -0.1, 0.04], "900 K": [-0.56, -0.38, -0.2, 0.0]}, "conductivity_mass_in_electron_masses": {"300 K": [1.8, 1.8, 1.9, 2.0], "600 K": [2.1, 2.1, 2.2, 2.4], "900 K": [2.6, 2.6, 2.6, 2.9]}, "seebeck_mass_in_electron_masses": {"300 K": [4.2, 4.2, 4.1, 3.2], "600 K": [3.3, 3.3, 3.2, 2.8], "900 K": [2.8, 2.8, 2.8, 2.5]}, "highest_power_factor_over_relaxation_time_1e10_W_per_m_K2_s": {"300 K": 16, "600 K": 25, "900 K": 29}, "doping_at_that_power_factor_per_cm3": {"300 K": 4e+20, "600 K": 6e+20, "900 K": 8e+20}, "seebeck_coefficient_at_that_power_factor_microvolt_per_K": {"300 K": -173, "600 K": -181, "900 K": -190}, "gap_of_these_bands_eV": 4.67}, "ground_state": {"method": "r²SCAN", "program": "dft", "energy_above_hull_meV_per_atom": 0, "magnetic_order": "none"}, "notes_on_the_results": {"notes": ["The bands have a gap of 4.67 eV, against a gap of 4.67 eV without spin–orbit coupling. r²SCAN puts empty f bands too low and filled ones too high, so these results would be unreliable if the narrow f bands of La lay near a band edge, which this calculation doesn't tell.", "Within 0.3 eV of their bottom, the conduction bands have minima at a point near k = (0.33, 0.33, 0) (2 valleys). Here k is in the reciprocal axes of the conventional cell. Valleys with a barrier of under 15 meV between them count as one.", "The values without an axis are for grains of all orientations side by side. It can conduct under 5% as well along c as it does at best, so the coefficient there is of little use."]}, "run_times": {"this_property": ["r²SCAN+SOC single point with band energies, 2 runs (6 atoms, 108 k-points): 7 s (bands at 58 k-points) and 7 s (bands at 72 k-points) on 16 vCPUs (AMD EPYC).", "BoltzTraP2, band interpolation and Boltzmann transport (6 atoms, 11 bands, 110 irreducible k-points): 8 s on 4 vCPUs (AMD EPYC).", "BoltzTraP2, band interpolation and search for valleys (6 atoms, 11 bands, 110 irreducible k-points): 3 s on 4 vCPUs (AMD EPYC).", "Together these used 4.5 vCPU-minutes."]}}